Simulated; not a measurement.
{"formula": "KMg2ReN4", "space_group": "Pmn2_1", "property": "effective masses", "method": {"name": "r²SCAN without spin–orbit coupling or phonons, as the bare bands' conductivity masses, averaged over each edge's carriers at 300 K", "program": "The DFT code and BoltzTraP2 26.3.1", "known_error": "We have no test on bands as narrow as its holes', whose masses depend strongly on the functional, and whose real carriers often hop as small polarons, while in our tests the electrons' masses of 12 semiconductors were 8% off HSE06's."}, "notes": ["A carrier's mass is the harmonic mean over directions.", "The distance to the next band is the least at one k-point, among the states within 0.1 eV of the edge.", "Spin–orbit coupling on its heavy atoms can change the masses markedly.", "Coordinates of k are in the reciprocal axes of the conventional cell.", "The remaining notes are on the crystal's structure and ground state.", "The gap in r²SCAN is typically 20 to 30% too narrow, by our tests."], "structure": {"cell": {"a": 7.554, "b": 5.6, "c": 5.539}, "sites": [["K", "2a", 0, 0.192, 0], ["Mg", "4b", 0.2457, 0.3236, 0.4916], ["Re", "2a", 0, 0.7972, 0.4852], ["N", "2a", 0, 0.1231, 0.5186], ["N", "2a", 0, 0.7284, 0.164], ["N", "4b", 0.1904, 0.6632, 0.6266]], "relaxed_in": "r²SCAN", "starting_structure": "a calculated one from the Alexandria database"}, "values": {"electron_mass_mₑ": 2.0, "electron_masses_by_direction_mₑ": {"along c": 1.5, "along a": 2.0, "along b": 3.0}, "electron_density_of_states_mass_mₑ": 3.3, "effective_density_of_conduction_states_at_300_K_per_cm3": 1.5e+20, "conduction_bottom_at": "zone-boundary point k = (0.5, 0.5, 0.5)", "distance_to_the_next_conduction_band_eV": 0.0, "hole_mass_mₑ": 4.0, "hole_masses_by_direction_mₑ": {"along c": 3.1, "along b": 4.5, "along a": 4.7}, "hole_density_of_states_mass_mₑ": 4.0, "effective_density_of_valence_states_at_300_K_per_cm3": 2e+20, "valence_top_at": "zone-boundary point k = (0, 0.5, 0)", "distance_to_the_next_valence_band_eV": 0.03}, "ground_state": {"method": "r²SCAN", "program": "dft", "energy_above_hull_meV_per_atom": 0, "magnetic_order": "none"}, "notes_on_the_results": {"notes": ["Two bands meet at the conduction bottom, to within 5 meV."]}, "run_times": {"this_property": ["r²SCAN single point with band energies, 3 runs (16 atoms, 36 k-points): from 16 s (bands at 7 k-points) to 30 s (bands at 50 k-points) on 4 vCPUs (Intel Xeon), summing to 62 s.", "r²SCAN single point with band energies, 4 runs (16 atoms, 36 k-points): from 9 s (bands at 248 k-points) to 36 s (bands at 320 k-points) on 16 vCPUs, summing to 85 s.", "BoltzTraP2, band interpolation and Boltzmann transport (16 atoms, 6 bands, 544 irreducible k-points): 23 s on 4 vCPUs (AMD EPYC).", "Together these used 28 vCPU-minutes."]}}